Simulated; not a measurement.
{"formula": "Th2OsInPb", "space_group": "P2_1/m", "property": "Mössbauer parameters", "of": {"nucleus": "189Os"}, "method": {"name": "r²SCAN", "program": "dft", "known_error": "These runs use's own PAW data, which differ from the ground state's."}, "notes": ["The parameters are for atoms at rest. Velocities are for the γ ray of 36.2 keV. The coupling is eQVzz, for the ground level's tabulated quadrupole moment Q of +860 mb (Stone, IAEA, INDC(NDS)-0833, 2021).", "The isomer shift is against a source of ¹⁸⁹Ir, from the density at the nucleus by a straight line that is fitted to the measured shifts of 5 sites. So few sites, none of them in an alloy, make the known error itself unsure, and three of them are complex ions, which we calculated in salts of our own choice. We haven't compared this nucleus's calculated couplings with measured ones.", "Spin–orbit coupling is left out, which can move the gradients at and beside Th, Os, In and Pb. In our tests it moved some heavy elements' by next to nothing, and Bi's in Bi₂Se₃ by over half."], "values": {"sites": {"Os": {"isomer_shift_mm_per_s": -2.52, "quadrupole_coupling_mm_per_s": -27.42, "Vzz_1e21_V_per_m2": -38.5, "asymmetry": 0.65, "Vzz_axis": "at 22° to its shortest bond (to In)"}}}, "structure": {"cell": {"a": 8.028, "b": 4.244, "c": 8.984, "beta": 115.22}, "sites": [["Th", "2e", 0.0463, 0.25, 0.1917], ["Th", "2e", 0.5649, 0.25, 0.8578], ["Os", "2e", 0.2194, 0.25, 0.9488], ["In", "2e", 0.1224, 0.25, 0.6079], ["Pb", "2e", 0.6466, 0.25, 0.4876]], "relaxed_in": "r²SCAN", "starting_structure": "a calculated one from the Alexandria database"}, "ground_state": {"method": "r²SCAN", "program": "dft", "energy_above_hull_meV_per_atom": 7, "magnetic_order": "none"}, "notes_on_the_results": {"notes": ["By Löwdin's projections in the DFT code, Os's d orbitals hold 7.13 electrons, and dxy + dx²−y² − (dxz + dyz)/2 − dz² is +0.05, with z along the axis of Vzz. These counts move charge from anions to cations, so they compare only between sites with like neighbours, and to about 0.03 electron. A positive imbalance makes Vzz more positive, but uneven p orbitals, which aren't counted, often outweigh it."]}, "run_times": {"this_property": ["r²SCAN single point with electric field gradients (10 atoms, 1,440 k-points): 62 s on 16 vCPUs (Intel Xeon).", "r²SCAN single point with electric field gradients on a coarser k-mesh as a check (10 atoms, 672 k-points): 3.6 min on 4 vCPUs (Intel Xeon).", "r²SCAN single point (10 atoms, 324 k-points): 23 s on 16 vCPUs (Intel Xeon).", "Together these used 37 vCPU-minutes."]}}